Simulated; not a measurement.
{"formula": "Hg3Se2Cl2", "space_group": "I2_13", "property": "lattice thermal conductivity", "of": {"temperature_K": 600}, "method": {"name": "the phonons' Boltzmann equation with three-phonon, four-phonon and isotope scattering, and wave-like tunnelling between branches, on forces from r²SCAN+rVV10", "program": "The DFT code, phono3py 4.13 and FourPhonon 1.3, with our own scripts for the force constants", "known_error": "In our tests near 300 K, some in PBEsol, crystals that were too anharmonic for this method or had imaginary modes came out at 0.3 to 4 times the measured value."}, "notes": ["Wavevectors q are in the reciprocal axes of the conventional cell.", "The values leave out spin–orbit coupling.", "The remaining notes are on the crystal's structure and ground state.", "The gap in r²SCAN+rVV10 is typically 20 to 30% too narrow, by our tests."], "caution": "Some of these results are doubtful; see the notes after them.", "structure": {"cell": {"a": 9.058}, "sites": [["Hg", "12b", 0.3084, 0, 0.25], ["Se", "8a", 0.2768, 0.2768, 0.2768], ["Cl", "8a", 0.0189, 0.0189, 0.0189]], "relaxed_in": "r²SCAN+rVV10", "starting_structure": "a measured one from the Crystallography Open Database"}, "values": {"conductivity_W_per_m_K": null}, "ground_state": {"method": "r²SCAN+rVV10", "program": "dft", "energy_above_hull_meV_per_atom": 0, "magnetic_order": "none"}, "notes_on_the_results": {"notes": ["The conductivity isn't settled, since in displacements as large as thermal motion's at 600 K the cubic forces are 30.8% of the harmonic ones, and we trust force constants of the lattice at rest only up to 30%. The fitted force constants give no imaginary phonon.", "Its phonons' widths are on average 14.9% of their frequencies, where we trust this perturbation theory only up to 8%. Without four-phonon scattering, whose calculated rates are unsure once they are so high, the mean width would be 8.0%. The solution itself came to 0.36 W/(m K), as a mean over directions. That and the figures below may be far off, and count as no values. In our tests, crystals that were too anharmonic mostly came out at 0.4 to 0.9 times their measured conductivities, but CuI at 4 times. The force constants were fitted to the forces in 86 randomly displaced supercells, with Born charges found by perturbation theory with r²SCAN.", "The heat capacity is 1.55 MJ/(m³ K). In displacements as large as classical thermal motion's, the cubic forces are 31% of the harmonic ones. The strongest bonds set that figure, which says little of a loosely held atom. Over all the modes, most of which carry little heat, the phonons' widths are on average 14.9% of their frequencies, and would be 8.0% without four-phonon scattering. Four-phonon collisions make 43% of the scattering of those that carry the heat.", "Half of the heat is carried by phonons below 13 cm⁻¹, and nine tenths below 46, in a spectrum that reaches 224 and whose widest gap runs from 183 to 209. Half is carried by free paths of over 10 nm, in modes that hold 0.49% of the heat capacity. Half is carried by phonons that are faster than 0.95 km/s, and half by those that live longer than 11 ps. These medians follow whichever modes still carry the heat, so more scattering can raise them.", "By frequency, in steps of 20 cm⁻¹ from zero, the shares of the heat are 76, 12, 4, 2, 1 and 1%, with 4% above 120. By branch, counted from the lowest at each wavevector, the first 6 carry 33, 31, 18, 1, 2 and 2%, and the other 36 together 14%.", "These are the 8 modes with the largest shares of the heat on this mesh of 729 wavevectors, each with its number of equivalent wavevectors, its frequency, speed and lifetime, and their joint share: branch 3 at q = (1/9, 1/9, 0), ×12, 13 cm⁻¹, 2.1 km/s, 16 ps, 13.3%; branch 2 at q = (1/9, 1/9, 0), ×12, 7 cm⁻¹, 1.2 km/s, 41 ps, 9.6%; branch 2 at q = (2/9, 1/9, 1/9), ×24, 10 cm⁻¹, 1.1 km/s, 19 ps, 5.6%; branch 1 at q = (2/9, 1/9, 1/9), ×24, 9 cm⁻¹, 0.94 km/s, 20 ps, 4.5%; branch 1 at q = (1/9, 1/9, 0), ×12, 4 cm⁻¹, 0.72 km/s, 40 ps, 3.7%; branch 3 at q = (2/9, 0, 0), ×6, 16 cm⁻¹, 1.9 km/s, 9.6 ps, 2.6%; branch 1 at q = (1/3, 1/9, 0), ×12, 12 cm⁻¹, 1.2 km/s, 14 ps, 2.3%; branch 2 at q = (2/9, 0, 0), ×6, 10 cm⁻¹, 1.1 km/s, 26 ps, 2.2%. The modes nearest Γ also stand for the longer waves that the mesh misses, so their shares, and those of the lowest frequencies, depend on the mesh. The four-phonon rates are sampled at random, so the lifetime and share of a mode that is scattered mostly that way can be far off.", "It would be 45% higher without four-phonon scattering, the same with one isotope of each element, and 1% lower by relaxation times, which treat every collision as resisting the flow. Tunnelling between modes gives 47% of it, or 0.17 W/(m K), which is left out of the shares of the heat above. Our own correction for the longest sound waves, which phono3py's mesh samples poorly, gives 8% of the conductivity. In grains of 100 nm, whose walls scatter every phonon, it is 0.33 W/(m K), or 92% as much. That includes 0.17 W/(m K) of tunnelling, which was calculated again with the walls' scattering added to the modes' widths. Of the heat in those grains, tunnelling aside, half is carried below 15 cm⁻¹ and nine tenths below 62, and the lowest three branches carry 79%. Tunnelling isn't calculated again for the mean values without four-phonon scattering and with one isotope of each element, but is held at 0.17 W/(m K).", "By the fitted force constants, the lowest optical mode at Γ is 25 cm⁻¹, with 96% of its kinetic energy on Hg; and the lowest mode of the waves that double the cell, at N, is 16 cm⁻¹, moving the atoms mostly across the wavevector, with 74% of its kinetic energy on Hg and 19% on Se. Under 40 cm⁻¹ the fit can be off by tens of cm⁻¹, and can hide a weak instability. A mode can be low because its atoms are heavy, so these shares needn't show which atom is held most loosely.", "At 600 K its phonons are strongly damped. Heat then also shifts their frequencies, which is left out, and can change the value by a third or more.", "A separate calculation of its harmonic spectrum, by frozen waves, found no imaginary mode at its own wavevectors."]}, "run_times": {"this_property": ["Drawing of randomly displaced supercells: 1 s on 4 vCPUs (AMD EPYC).", "r²SCAN+rVV10 single point, 78 runs: from 6 s (42 atoms, 4 k-points) to 33 s (70 atoms, 2×2×2 k-mesh) on 16 vCPUs (AMD EPYC), summing to 18 min.", "r²SCAN+rVV10 single point, 12 runs: from 24 s (56 atoms, 1 k-point) to 38 s (70 atoms, 1 k-point) on 4 vCPUs (AMD EPYC), summing to 6.2 min.", "r²SCAN DFPT permittivity and Born charges with their ground state (14 atoms, 4×4×4 k-mesh, further k-points of its own for the field's response): 21 s on 16 vCPUs (AMD EPYC).", "phono3py and FourPhonon, phonon Boltzmann transport with three-phonon scattering and randomly sampled four-phonon processes, after a fit of force constants to given forces (14 atoms, 729 three-phonon q-points): 2.9 min on 16 vCPUs (AMD EPYC).", "Together these used 6.0 vCPU-hours."]}}